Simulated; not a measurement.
{"title": "A matched pair for the selective deposition of Al₂O₃: AlMe₂(OiPr), with SiMe₃(NMe₂) as the inhibitor, on Ru(0001) and on Al₂O₃", "precursor": "AlMe₂(OiPr) [isopropoxodimethylaluminium]", "inhibitor": "SiMe₃(NMe₂) [(dimethylamino)trimethylsilane]", "co-reactant": "H₂O [water]", "series": ["Selective deposition: each precursor, after SiMe₃(NMe₂) [(dimethylamino)trimethylsilane], on two surfaces. The first is bare Ru(0001), and the second is amorphous Al₂O₃ with 7.2 OH per nm²", "Selective deposition: AlMe₂(OiPr) [isopropoxodimethylaluminium], after each inhibitor, on two surfaces. The first is bare Ru(0001), and the second is amorphous Al₂O₃ with 7.2 OH per nm²"], "method": "Plane-wave PAW DFT, on periodic slabs. Learned potentials quenched any glass and proposed the poses and paths, and r²SCAN+rVV10 refined the lowest, so it gives the structures, bond lengths and charges. The other functionals' energies are single points on those structures, with hybrids only where the slab has a gap. A lower pose or path may exist, and only a few sorts of first reaction were searched. On a layer those were up to three sorts at what is left of the surface, and one attack on the inhibitor.", "known_errors": "Such calculations failed our test of whether they predict a measured selectivity. A kinetic rule, which we fixed beforehand, turned their energies into a call of growth on one surface, on the other, or with no selectivity. It was right for 22 of 50 published cases (44%), where always saying “no selectivity” is right for 25. Of the 25 selective cases it got 6 and had 3 backwards, and it called 9 of the other 25 selective. Where all the functionals agreed it was right for 19 of 38. On 24 further cases it got 11, as does that same guess. This tests the slabs, the energies and that rule together, and says nothing of any one energy's accuracy. The simpler comparisons of rates that are given here weren't tested themselves, and neither they nor the methods' agreement should be read as a forecast of whether or where a film grows. Each surface is one small, ideal patch, which is taken to stay as it is. A rate is that of the most reactive site that was found, however scarce, so a face with few such sites can seem as reactive as one with many. Steps, grain boundaries, dirt, later reactions, the precursor's decomposition in the gas and the growth of nuclei are left out, so a ratio of first steps' rates isn't a film's selectivity. This method's transition states missed our check against measurements: r²SCAN+rVV10 put 18 of 19, mostly of small molecules on silicon and metals, lower against the gas than experiments do, and was off by 0.38 eV on average (76% of their mean size, or 3.7 decades in a rate at 250 °C), and rev-vdW-DF2 by 0.30 eV (59%). A second check judged r²SCAN+rVV10's mean errors by pass marks that we fixed beforehand. Its measurements are mostly of small molecules, and its desorptions mostly of weakly bound ones, near 200 K. The 55 free-energy barriers to desorption from metals were 22% off, mostly too high, which passes, but is no better than guessing one value for all (rev-vdW-DF2 was 30% off, mostly too low, and misses). Without Au and Ag r²SCAN+rVV10's error is 32%, which would miss. The 31 on bare oxides and graphite were 18% off, which passes (rev-vdW-DF2 was 29% off, and misses). The 20 prefactors of desorption were 1.5 decades off, mostly too high, which only just passes, but is no better than guessing one value for all. The 16 free-energy barriers to a first reaction on metals were 26% off, mostly too low, which misses (rev-vdW-DF2 was 26% off, mostly too low, and misses). The 14 free-energy barriers to a layer's decomposition on metals were 51% off, mostly too high, which misses, and is no better than guessing one value for all (rev-vdW-DF2 was 50% off, and misses). The worst was four times too high, in a perfect layer that left its fragments no free site, and 3 more layers gave no value. The 10 chances that a precursor reacts at a collision were 4.2 decades off, too high in 8, which misses, and is no better than guessing one value for all (rev-vdW-DF2 was 4.0 decades off, too high in 8, and misses). About half of those references are our estimates from the dose that saturates a face, whereas the calculation is for its best site. The 12 chances that H₂ or CH₄ reacts at a collision with a metal were 1.6 decades off, too high in 12, which passes (rev-vdW-DF2 was 1.0 decades off, too high in 10, and passes). The 43 full layers' densities were 27% off, which misses. On metals the outcome was right for 42 of 43 molecules that react on heating, and 18 of 27 that leave whole, which misses. Another 5 of its slowest cases hadn't ended. No rate was checked for a precursor of Mo, Ru or Hf, on a native oxide, or for any precursor on a layer. The Al₂O₃ slab isn't in its lowest form. The values here count from the slab as it was prepared, unless they say otherwise.", "definitions": "Energies are electronic ones, in eV, with no zero-point term. A binding energy, a top and a reaction energy count from the surface and the molecule apart, and are negative where they lie lower. A reaction's top is its highest saddle, or what stands in for one, and its products may lie higher still. Its barrier is that top above the whole molecule's bound state, as it's given. No barrier was searched between that state and the gas or a path's start, so the desorption barrier is taken as the binding's size. A reaction's values are those of the site where its path was followed, and its product may lie lower at another. A table of the fastest reaction's rates takes each method's own fastest at each temperature. But on a layer each reaction's way in from the gas was followed too, and gives the top where it's the harder step. A layer's loss counts from the intact layer, with any co-reactant apart. It's that of one of the better-held molecules, so a weaker one may go sooner, and the last ones later. A method that has no value for it is given r²SCAN+rVV10's in the fates. Those and the uptakes are a freshly dosed layer's, before any co-reactant. A star marks what is bound to the surface, and ·H a molecule or ligand that has taken up a hydrogen.", "rates": {"about": "Rates are by transition-state theory, from each named method's energies on r²SCAN+rVV10's structures, with a value for each temperature. The spread is the range of the methods' logarithms. rev-vdW-DF2 and optB88-vdW are close kin, so their agreement shows little. Gases are ideal, with their translation, rigid rotation, symmetry number and spin. Calculated vibrations are r²SCAN+rVV10's harmonic ones, of the whole molecule and of the surface's light atoms that it engages. A small imaginary one counts as real, and any under 50 cm⁻¹ is raised to that. Estimated vibrations come from a rule of ours, which turns a gas's rigid motions into soft vibrations and is fitted to calculated ones, so their prefactors are only typical ones. On 919 calculated states, most of them outside that fit, it misses the free energy's thermal part by 12% on average (about 13-fold in a rate at 280 °C), and by far more with bulky ligands, so it's shifted to match a like calculated state where there is one. For a bulky precursor that is bonded or reacting on an insulator's layer, that shift instead comes from fits of ours to how tightly its structure is held, made on about 4,000 calculated states. With each face left out in turn, they miss those states' thermal part by 5% on average (about threefold in a rate at 250 °C). They're less sure in the most crowded states, and at a top that is no saddle. On a conductor's layer the same fits are used, and are less sure, since they were made on insulators. They're corrected there by half of their mean miss on the clean face, for that precursor or else for others. Every site is taken to cover 0.2 nm², to match the calculated one, to ignore its neighbours and to trap each molecule that strikes it while it's empty. Desorption follows from that by detailed balance. “At once” marks a constant over kT/h, about 10¹³ s⁻¹, where this theory fails and no spread is given. A reaction's rate is how fast an unreacted site is converted for good, if that were its only reaction. A product can fall back until its by-product leaves, or until a further step uses it up, which is assumed to take a second. Only the time that a site spends unreacted is counted, so a rate can exceed that step's. A reaction with no barrier, whose product lies below the bound molecule, is taken straight from the gas, with no wait as that molecule, so its rate is an upper limit. A layer's group that leaves as a molecule counts as lost only once it's in the gas. An H atom that splits off an arriving molecule on a metal is assumed not to return. The rate includes the wait for a molecule, so it can't exceed the collisions, and methods that all reach that limit may still differ on the barrier. Tunnelling, other conformers and a weakly bound molecule's free gliding are left out, so the spread isn't the whole error. These are single steps on an ideal face, and not rates of growth.", "celsius": [150, 250, 350], "pressures_Pa": {"precursor": 10, "inhibitor": 100, "co-reactant": 100}}, "surfaces": {"Ru(0001)": {"is": "bare Ru(0001)", "work_function_eV": {"r²SCAN+rVV10": 5.15}}, "Al₂O₃": {"is": "amorphous Al₂O₃ with 7.2 OH per nm²", "note": "This is one patch of 1.1 nm² of one glass, whose sites differ from each other and from other patches'.", "slab's_band_edges_from_the_vacuum_eV": {"r²SCAN+rVV10": {"highest_filled": -6.72, "lowest_empty": -2.14}, "HSE06-D3(BJ)": {"highest_filled": -7.6, "lowest_empty": -1.92}}}}, "precursor_on_the_clean_surfaces": {"Ru(0001)": {"cell": "1.01 nm², 64 atoms before the gas, 3×3 k-points and 540 eV", "whole_molecule": {"held_by": "3 bonds between its Al and the face's Ru, 1 bond between its O and the face's Ru and 2 bonds between its C and the face's Ru", "shortest_distances_Å": {"its Al to the face's Ru": 2.53, "its O to the face's Ru": 2.18, "its C to the face's Ru": 2.53}, "its_most_stretched_bond": "Al–O, by 4%", "bader_charge_of_the_bound_molecule_e": 0.25, "binding_energy_eV": {"r²SCAN+rVV10": -2.57, "rev-vdW-DF2": -2.02, "optB88-vdW": -1.97, "spread": "0.60 eV (23%)"}, "vibrations": "calculated", "desorption": {"log10_prefactor_per_second_at_250_C": 20.0, "log10_rate_constant_per_second": {"r²SCAN+rVV10": [-10.5, -4.7, -0.7], "rev-vdW-DF2": [-3.9, 0.7, 3.7], "optB88-vdW": [-3.4, 1.1, 4.1], "spread": [7.1, 5.8, 4.8]}}}, "fastest_reaction_by_r²SCAN+rVV10_at_250_C": {"equation": "AlMe₂(OiPr) → AlMe(OiPr)* + Me*", "doubts": ["Some of these results are doubtful; see the notes after them."], "sort": "scission of its Al–Me bond", "bader_charge_of_the_gas's_atoms_at_its_end_e": 0.3, "reaction_energy_eV": {"r²SCAN+rVV10": -3.15, "rev-vdW-DF2": -2.71, "optB88-vdW": -2.61, "spread": "0.54 eV (17%)"}, "vibrations": "calculated", "notes_on_the_results": {"doubts": ["No barrier was found on the path to its product, so its rate is an upper limit.", "Its reaction energy is that of a lower form of the product, to which no way was calculated."]}}, "other_reactions": [{"equation": "AlMe₂(OiPr) → C₅H₁₂AlO* + H*, by C–H scission", "notes_on_the_results": {"doubts": ["No path was found."]}}]}, "Al₂O₃": {"cell": "1.11 nm², 111 atoms before the gas, 1×1 k-points and 540 eV", "doubts": ["Some of these results are doubtful; see the notes after them."], "whole_molecule": {"held_by": "1 bond between its O and the face's Al and 1 bond between its Al and the face's O", "shortest_distances_Å": {"its O to the face's Al": 1.88, "its Al to the face's O": 1.89}, "its_most_stretched_bond": "Al–O, by 11%", "bader_charge_of_the_bound_molecule_e": 0.01, "binding_energy_eV": {"r²SCAN+rVV10": -2.67, "rev-vdW-DF2": -2.31, "optB88-vdW": -2.59, "HSE06-D3(BJ)": -2.67, "ωB97M-V": -2.74, "spread": "0.43 eV (16%)"}, "vibrations": "calculated", "desorption": {"log10_prefactor_per_second_at_250_C": 21.2, "log10_rate_constant_per_second": {"r²SCAN+rVV10": [-8.7, -3.0, 0.9], "rev-vdW-DF2": [0.5, 3.8], "optB88-vdW": [-7.8, -2.2, 1.5], "HSE06-D3(BJ)": [-8.7, -3.0, 0.9], "ωB97M-V": [-9.6, -3.7, 0.3]}}}, "fastest_reaction_by_r²SCAN+rVV10_at_250_C": {"equation": "O–H* + AlMe₂(OiPr) → O–AlMe₂* + iPrOH", "doubts": ["Some of these results are doubtful; see the notes after them."], "sort": "exchange of its OiPr with the face's O–H", "lengths_at_its_top_Å": {"O–H, parting": 1.25, "H–O, forming": 1.18, "Al–O, forming": 1.83}, "reaction_energy_with_the_by_product_in_the_gas_eV": {"r²SCAN+rVV10": -1.79, "rev-vdW-DF2": -1.56, "optB88-vdW": -1.71, "HSE06-D3(BJ)": -1.85, "ωB97M-V": -1.8, "spread": "0.29 eV (16%)"}, "desorption_barrier_of_the_by_product_eV": {"r²SCAN+rVV10": 0.62, "rev-vdW-DF2": 0.61, "optB88-vdW": 0.71, "HSE06-D3(BJ)": 0.56, "ωB97M-V": 0.56, "spread": "0.15 eV (24%)"}, "vibrations": "calculated and estimated", "log10_prefactor_per_second_at_250_C": 13.7, "notes_on_the_results": {"doubts": ["A neighbouring proton served, and at the path's end its group hasn't got the reacting group's own in return.", "Its top has no imaginary vibration among the atoms that were moved, so it's very flat, or needs more of the face to move."]}}, "other_reactions": [{"equation": "AlMe₂(OiPr) → AlC₅H₁₃O(H)*, with what it took from the face in brackets", "r²SCAN+rVV10": {"reaction_energy_eV": -2.57}, "notes_on_the_results": {"doubts": ["No barrier was found.", "At 250 °C its product mostly falls back."]}}, {"equation": "O–H* + AlMe₂(OiPr) → O–AlMe(OiPr)* + CH₄", "r²SCAN+rVV10": {"reaction_energy_with_the_by_product_in_the_gas_eV": -3.25}}], "notes_on_the_results": {"doubts": ["One of the face's protons moved to, or well towards, another atom under the bound molecule. The binding includes that, and no barrier to it was searched for."]}}}, "inhibitor_on_the_clean_surfaces": {"Ru(0001)": {"cell": "1.01 nm², 64 atoms before the gas, 3×3 k-points and 510 eV", "whole_molecule": {"held_by": "1 bond between its N and the face's Ru", "shortest_distances_Å": {"its N to the face's Ru": 2.35}, "its_most_stretched_bond": "Si–N, by 5%", "bader_charge_of_the_bound_molecule_e": 0.03, "binding_energy_eV": {"r²SCAN+rVV10": -1.45, "rev-vdW-DF2": -1.1, "optB88-vdW": -1.15, "spread": "0.35 eV (24%)"}, "vibrations": "calculated", "desorption": {"log10_prefactor_per_second_at_250_C": 18.7, "log10_rate_constant_per_second": {"r²SCAN+rVV10": [1.7, 5.0, 7.2], "rev-vdW-DF2": [5.9, 8.4, 10.0], "optB88-vdW": [5.3, 7.9, 9.6], "spread": [3.4, 2.8]}}}, "fastest_reaction_by_r²SCAN+rVV10_at_250_C": {"equation": "SiMe₃(NMe₂) → C₅H₁₄NSi* + H*, by C–H scission", "doubts": ["Some of these results are doubtful; see the notes after them."], "sort": "scission of one of its C–H bonds", "lengths_at_its_top_Å": {"C–H, parting": 1.45}, "bader_charge_of_the_gas's_atoms_at_its_end_e": -0.6, "reaction_energy_eV": {"r²SCAN+rVV10": -2.25, "rev-vdW-DF2": -1.81, "optB88-vdW": -1.68, "spread": "0.57 eV (25%)"}, "vibrations": "calculated", "log10_prefactor_per_second_at_250_C": 12.0, "notes_on_the_results": {"doubts": ["Its reaction energy is that of a lower form of the product, to which no way was calculated."]}}, "other_reactions": [{"equation": "SiMe₃(NMe₂) → SiMe₃* + NMe₂*", "doubts": ["Some of these results are doubtful; see the notes after them."], "r²SCAN+rVV10": {"reaction_energy_eV": -2.14}, "notes_on_the_results": {"doubts": ["No path was found.", "On its path the molecule comes near its periodic image, so the values include that contact.", "Its reaction energy is that of a lower form of the product, to which no way was calculated."]}}]}, "Al₂O₃": {"cell": "1.11 nm², 111 atoms before the gas, 1×1 k-points and 540 eV", "whole_molecule": {"held_by": "1 bond between its N and the face's Al", "shortest_distances_Å": {"its N to the face's Al": 2.11}, "its_most_stretched_bond": "Si–N, by 6%", "bader_charge_of_the_bound_molecule_e": 0.01, "binding_energy_eV": {"r²SCAN+rVV10": -1.18, "rev-vdW-DF2": -1.04, "optB88-vdW": -1.27, "HSE06-D3(BJ)": -1.15}, "vibrations": "calculated", "desorption": {"log10_prefactor_per_second_at_250_C": 20.1, "log10_rate_constant_per_second": {"r²SCAN+rVV10": [7.9, 10.2, 11.8], "rev-vdW-DF2": [9.6, 11.6, 12.9], "optB88-vdW": [6.8, 9.4, 11.1], "HSE06-D3(BJ)": [8.2, 10.5, 12.0], "ωB97M-V": [9.1, 10.8]}}}, "fastest_reaction_by_r²SCAN+rVV10_at_250_C": {"equation": "O–H* + SiMe₃(NMe₂) → O–SiMe₃* + HNMe₂", "doubts": ["Some of these results are doubtful; see the notes after them."], "sort": "exchange of its NMe₂ with the face's O–H", "lengths_at_its_top_Å": {"O–H, parting": 1.99, "H–N, forming": 1.04, "Si–O, forming": 2.71}, "reaction_energy_with_the_by_product_in_the_gas_eV": {"r²SCAN+rVV10": -1.04, "rev-vdW-DF2": -0.95, "optB88-vdW": -1.1, "HSE06-D3(BJ)": -1.12, "ωB97M-V": -1.07, "spread": "0.17 eV (16%)"}, "desorption_barrier_of_the_by_product_eV": {"r²SCAN+rVV10": 0.86, "rev-vdW-DF2": 0.82, "optB88-vdW": 0.94, "HSE06-D3(BJ)": 0.86, "ωB97M-V": 0.81, "spread": "0.13 eV (15%)"}, "vibrations": "calculated", "log10_prefactor_per_second_at_250_C": 13.1, "notes_on_the_results": {"doubts": ["Its saddle is very loose, or another motion's."]}}, "other_reactions": [{"equation": "SiMe₃(NMe₂) → SiMe₃* + NMe₂*", "r²SCAN+rVV10": {"reaction_energy_eV": 0.02}, "notes_on_the_results": {"doubts": ["At 250 °C its product mostly falls back."]}}]}}, "inhibitor_layers": {"Ru(0001)": {"form": "a layer of SiC₅H₁₄N from SiMe₃(NMe₂), held by C–Ru and N–Ru bonds (SiMe₃(NMe₂) → SiC₅H₁₄N* + ½ H₂)", "molecules_in_the_cell": 3, "molecules_per_nm2": 1.9, "height_Å": 5.4, "bonds_to_the_face": {"C–Ru": {"for_each_molecule": 3.0, "mean_Å": 2.33}, "N–Ru": {"for_each_molecule": 1.0, "mean_Å": 2.34}}, "share_of_the_face_hidden_from_above": 0.8, "widest_opening_from_above_Å": 1.8, "widest_opening_with_one_missing_Å": 7.6, "energy_of_adding_the_first_eV": {"r²SCAN+rVV10": -1.65, "rev-vdW-DF2": -1.35, "optB88-vdW": -1.29, "spread": "0.36 eV (22%)"}, "loss_by_heat": {"equation": "C₅H₁₄NSi* → CH₂* + C₄H₁₂NSi*", "doubts": ["Only the scission of one of each molecule's Si–C bonds was searched. Its other bonds may part far sooner.", "Some of these results are doubtful; see the notes after them."], "reaction_energy_eV": {"r²SCAN+rVV10": -0.73, "rev-vdW-DF2": -0.68, "optB88-vdW": -0.59, "spread": "0.14 eV (19%)"}, "vibrations": "calculated and estimated", "log10_rate_of_crossing_its_top_per_molecule_per_second": {"r²SCAN+rVV10": [10.1, 10.6, 11.0], "rev-vdW-DF2": [10.3, 10.8, 11.1], "optB88-vdW": [9.4, 10.1, 10.5], "spread": [0.9, 0.7, 0.6]}, "notes_on_the_results": {"doubts": ["By r²SCAN+rVV10 at 250 °C its product mostly falls back, so its rate of crossing is an upper limit on its decomposing by this path.", "Another proposed path, which might be lower, came to nothing in DFT.", "In C₅H₁₄NSi* → CH₂* + C₄H₁₂NSi* nothing was followed to the gas. Its products were reached by no joined path, and may still lie far above their lowest places. So the molecule may decompose nearly as fast as it crosses that top.", "Its reaction energy is that of a lower form of the product, to which no way was calculated."]}}, "loss_by_H₂O": {"equation": "C₅H₁₄NSi* + H₂O → SiMe₃(NMe₂) + OH*", "doubts": ["Some of these results are doubtful; see the notes after them."], "reaction_energy_with_the_by_product_in_the_gas_eV": {"r²SCAN+rVV10": 0.86, "rev-vdW-DF2": 0.68, "optB88-vdW": 0.64, "spread": "0.22 eV (26%)"}, "the_same_with_the_product_settled_to_a_lower_form_which_the_rates_do_not_use_eV": {"r²SCAN+rVV10": 0.73, "rev-vdW-DF2": 0.61, "optB88-vdW": 0.6, "spread": "0.13 eV (18%)"}, "vibrations": "calculated", "log10_rate_per_molecule_per_second": {"r²SCAN+rVV10": [-1.7, -0.8, -0.2], "rev-vdW-DF2": [-3.2], "optB88-vdW": [-2.2, -0.6]}, "notes_on_the_results": {"doubts": ["The layer is crowded, in that its weakest molecule gains 0.4 eV less than a lone one in r²SCAN+rVV10. Any one molecule's loss can relieve that, so a fast loss may only thin the layer."]}}}, "Al₂O₃": {"form": "a layer of SiC₃H₉ from SiMe₃(NMe₂), held by Si–O bonds, in place of some of the face's H (SiMe₃(NMe₂) + H* → SiC₃H₉* + C₂H₇N)", "molecules_in_the_cell": 3, "molecules_per_nm2": 2.7, "height_Å": 3.8, "bonds_to_the_face": {"Si–O": {"for_each_molecule": 1.0, "mean_Å": 1.63}}, "share_of_the_face_hidden_from_above": 0.8, "widest_opening_from_above_Å": 3.7, "widest_opening_with_one_missing_Å": 4.5, "face's_protons_left_in_the_cell": {"O–H": 5}, "energy_of_adding_the_first_eV": {"r²SCAN+rVV10": -1.11, "rev-vdW-DF2": -0.98, "optB88-vdW": -1.13, "HSE06-D3(BJ)": -1.21, "ωB97M-V": -1.12, "spread": "0.23 eV (21%)"}, "loss_by_heat": {"equation": "C₃H₉OSi* + H* → C₃H₁₀OSi", "note": "In r²SCAN+rVV10 its top is crossed far faster than this, and the rate is set by the escape of what leaves.", "reaction_energy_with_the_by_product_adsorbed_eV": {"r²SCAN+rVV10": 0.43, "rev-vdW-DF2": 0.39, "optB88-vdW": 0.38, "HSE06-D3(BJ)": 0.45, "ωB97M-V": 0.38, "spread": "0.07 eV (16%)"}, "reaction_energy_with_the_by_product_in_the_gas_eV": {"r²SCAN+rVV10": 1.61, "rev-vdW-DF2": 1.56, "optB88-vdW": 1.82, "HSE06-D3(BJ)": 1.65, "ωB97M-V": 1.65, "spread": "0.26 eV (16%)"}, "vibrations": "calculated", "log10_rate_per_molecule_per_second": {"r²SCAN+rVV10": [0.8, 6.6], "rev-vdW-DF2": [4.7, 7.0], "optB88-vdW": [-1.7, 5.0], "HSE06-D3(BJ)": [0.3, 3.9, 6.3], "ωB97M-V": [0.2, 3.8, 6.3]}}, "loss_by_H₂O": {"equation": "C₃H₉OSi* + H₂O → C₃H₁₀OSi + OH*", "doubts": ["Some of these results are doubtful; see the notes after them."], "reaction_energy_with_the_by_product_in_the_gas_eV": {"r²SCAN+rVV10": 0.65, "rev-vdW-DF2": 0.58, "optB88-vdW": 0.78, "HSE06-D3(BJ)": 0.81, "ωB97M-V": 0.76, "spread": "0.23 eV (35%)"}, "vibrations": "calculated", "log10_rate_per_molecule_per_second": {"r²SCAN+rVV10": [-3.2, -1.7], "rev-vdW-DF2": [-3.1, -2.4], "optB88-vdW": [-3.1, -2.4], "HSE06-D3(BJ)": [-5.4, -4.1, -3.2], "ωB97M-V": [-4.8, -3.6, -2.7]}, "notes_on_the_results": {"doubts": ["A stretch of its way has no located saddle, and a higher one may lie there."]}}}}, "precursor_on_a_full_layer": {"Ru(0001)": {"note": "These take the layer as given, though r²SCAN+rVV10 doesn't show it to stay at 150 or 250 or 350 °C.", "cell": "1.57 nm², with 163 atoms in the slab and its layer, 2×2 k-points and a cutoff of 540 eV", "doubts": ["Some of these results are doubtful; see the notes after them."], "not_searched": ["The clean face's reaction AlMe₂(OiPr) → C₅H₁₂AlO* + H*, by C–H scission wasn't searched here.", "The products of an attack at the N that anchors the inhibitor, with a ligand going to the face's Ru didn't keep their bonds as DFT relaxed them."], "whole_molecule": {"held_by": "bonding of its Al to an inhibitor's N", "shortest_distances_Å": {"its Al to an inhibitor's N": 2.09}, "height_of_its_Al_above_the_undisturbed_layer's_highest_heavy_atom_Å": 0.9, "bader_charge_of_the_bound_molecule_e": -0.03, "binding_energy_eV": {"r²SCAN+rVV10": -1.11, "rev-vdW-DF2": -0.83, "optB88-vdW": -1.13, "spread": "0.30 eV (27%)"}, "vibrations": "estimated", "desorption": {"log10_prefactor_per_second_at_250_C": 20.0, "log10_rate_constant_per_second": {"r²SCAN+rVV10": [7.5, 9.9, 11.5], "rev-vdW-DF2": [10.8, 12.6, "at once"], "optB88-vdW": [7.2, 9.7, 11.3], "spread": [3.6, 2.9, null]}}}, "notes_on_the_results": {"doubts": ["The search moved inhibitors by up to 2.4 Å across the face, and the energies include that. No barrier to those moves was calculated, so the layer may block more than this shows."]}}, "Al₂O₃": {"note": "These take the layer as given, though r²SCAN+rVV10 doesn't show it to stay at 150 or 250 or 350 °C.", "cell": "1.11 nm², with 147 atoms in the slab and its layer, 1×1 k-points and a cutoff of 540 eV", "not_searched": ["The clean face's reaction AlMe₂(OiPr) → AlC₅H₁₃O(H)*, with what it took from the face in brackets wasn't searched here."], "whole_molecule": {"held_by": "bonding of its Al to the face's O and hydrogen bonding of its O to the face's H", "shortest_distances_Å": {"its O to the face's H": 1.54, "its Al to the face's O": 1.92}, "height_of_its_Al_above_the_undisturbed_layer's_highest_heavy_atom_Å": -1.1, "bader_charge_of_the_bound_molecule_e": 0.07, "binding_energy_eV": {"r²SCAN+rVV10": -1.32, "rev-vdW-DF2": -1.03, "optB88-vdW": -1.37, "ωB97M-V": -1.44}, "vibrations": "estimated", "desorption": {"log10_prefactor_per_second_at_250_C": 21.4, "log10_rate_constant_per_second": {"r²SCAN+rVV10": [7.1, 9.8, 11.7], "rev-vdW-DF2": [10.5, 12.6, "at once"], "optB88-vdW": [6.6, 9.4, 11.3], "HSE06-D3(BJ)": [7.4, 10.1, 11.9], "ωB97M-V": [5.6, 8.7, 10.7], "spread": [4.9, 3.9, null]}}}, "fastest_reaction_by_r²SCAN+rVV10_at_250_C": {"equation": "O–H* + AlMe₂(OiPr) → O–AlMe₂* + iPrOH", "doubts": ["Some of these results are doubtful; see the notes after them."], "sort": "exchange of its OiPr with the face's O–H", "lengths_at_its_top_Å": {"O–H, parting": 1.22, "H–O, forming": 1.26, "Al–O, forming": 1.96}, "reaction_energy_with_the_by_product_in_the_gas_eV": {"r²SCAN+rVV10": -0.7, "rev-vdW-DF2": -0.52, "optB88-vdW": -0.67, "HSE06-D3(BJ)": -0.77, "ωB97M-V": -0.79, "spread": "0.27 eV (39%)"}, "vibrations": "calculated and estimated", "log10_prefactor_per_second_at_250_C": 12.7, "notes_on_the_results": {"doubts": ["Its product is a lower form that another search met, perhaps at another place, and no path to that form was searched."]}}, "other_reactions": [{"equation": "O–H* + AlMe₂(OiPr) → O–AlMe(OiPr)* + CH₄", "r²SCAN+rVV10": {"reaction_energy_with_the_by_product_in_the_gas_eV": -2.13}}, {"equation": "O–[C₃H₉Si]* + AlMe₂(OiPr) → O–AlMe(OiPr)* + [C₃H₉Si]Me, where the inhibitor's group is in square brackets", "r²SCAN+rVV10": {"reaction_energy_with_the_by_product_in_the_gas_eV": -0.48}}]}}, "precursor_on_a_layer_with_one_molecule_missing": {"Ru(0001)": {"note": "These take the layer as given, though r²SCAN+rVV10 doesn't show it to stay at 150 or 250 or 350 °C.", "cell": "1.57 nm², with 142 atoms in the slab and its layer, 2×2 k-points and a cutoff of 540 eV", "not_searched": ["No further reaction was searched, since in the learned potential the precursor reacts freely with the face itself."], "whole_molecule": {"held_by": "bonding of its Al to the face's Ru, bonding of its C to the face's Ru and bonding of its O to the face's Ru", "shortest_distances_Å": {"its C to the face's Ru": 2.24, "its Al to the face's Ru": 2.57}, "height_of_its_Al_above_the_undisturbed_layer's_highest_heavy_atom_Å": -2.5, "bader_charge_of_the_bound_molecule_e": 0.21, "binding_energy_eV": {"rev-vdW-DF2": -1.84, "optB88-vdW": -2.06}, "vibrations": "estimated", "desorption": {"log10_prefactor_per_second_at_250_C": 20.0, "log10_rate_constant_per_second": {"rev-vdW-DF2": [-1.0, 3.0, 5.7], "optB88-vdW": [-3.6, 0.9, 4.0]}}}, "fastest_reaction_by_r²SCAN+rVV10_at_250_C": {"equation": "AlMe₂(OiPr) → AlMe(OiPr)* + Me*", "doubts": ["Some of these results are doubtful; see the notes after them."], "sort": "scission of its Al–Me bond", "lengths_at_its_top_Å": {"Al–C, parting": 3.58}, "reaction_energy_eV": {"r²SCAN+rVV10": -2.93, "rev-vdW-DF2": -2.5, "optB88-vdW": -2.49, "spread": "0.44 eV (15%)"}, "vibrations": "estimated", "notes_on_the_results": {"doubts": ["Its saddle wasn't followed down to the reactants and the products."]}}}, "Al₂O₃": {"note": "These take the layer as given, though r²SCAN+rVV10 doesn't show it to stay at 150 or 250 or 350 °C.", "cell": "1.11 nm², with 135 atoms in the slab and its layer, 1×1 k-points and a cutoff of 540 eV", "not_searched": ["The clean face's reaction AlMe₂(OiPr) → AlC₅H₁₃O(H)*, with what it took from the face in brackets wasn't searched here."], "whole_molecule": {"held_by": "bonding of its Al to the face's O and hydrogen bonding of its O to the face's H", "shortest_distances_Å": {"its O to the face's H": 1.48, "its Al to the face's O": 1.86}, "height_of_its_Al_above_the_undisturbed_layer's_highest_heavy_atom_Å": -1.7, "bader_charge_of_the_bound_molecule_e": 0.07, "binding_energy_eV": {"r²SCAN+rVV10": -2.4, "rev-vdW-DF2": -2.14, "optB88-vdW": -2.53, "HSE06-D3(BJ)": -2.41, "ωB97M-V": -2.44, "spread": "0.39 eV (16%)"}, "vibrations": "estimated", "desorption": {"log10_prefactor_per_second_at_250_C": 20.3, "log10_rate_constant_per_second": {"r²SCAN+rVV10": [-7.0, -1.8, 1.8], "rev-vdW-DF2": [-3.9, 0.8, 3.9], "optB88-vdW": [-8.5, -3.0, 0.7], "HSE06-D3(BJ)": [-7.1, -1.9, 1.7], "ωB97M-V": [-7.4, 1.5]}}}, "fastest_reaction_by_r²SCAN+rVV10_at_250_C": {"equation": "O–H* + AlMe₂(OiPr) → O–AlMe₂* + iPrOH", "doubts": ["Some of these results are doubtful; see the notes after them."], "sort": "exchange of its OiPr with the face's O–H", "lengths_at_its_top_Å": {"O–H, parting": 1.21, "H–O, forming": 1.23, "Al–O, forming": 1.84}, "reaction_energy_with_the_by_product_in_the_gas_eV": {"r²SCAN+rVV10": -1.84, "rev-vdW-DF2": -1.61, "optB88-vdW": -1.81, "HSE06-D3(BJ)": -1.9, "ωB97M-V": -1.89, "spread": "0.29 eV (16%)"}, "vibrations": "estimated", "notes_on_the_results": {"doubts": ["Its product is a lower form that another search met, perhaps at another place, and no path to that form was searched.", "Other bonds changed too, or an inhibitor was pushed up, and the energies include that."]}}, "other_reactions": [{"equation": "O–H* + AlMe₂(OiPr) → O–AlMe(OiPr)* + CH₄", "doubts": ["Some of these results are doubtful; see the notes after them."], "r²SCAN+rVV10": {"reaction_energy_with_the_by_product_in_the_gas_eV": -3.62}, "notes_on_the_results": {"doubts": ["Other bonds changed too, or an inhibitor was pushed up, and the energies include that."]}}, {"equation": "O–[C₃H₉Si]* + AlMe₂(OiPr) → O–AlMe(OiPr)* + [C₃H₉Si]Me, where the inhibitor's group is in square brackets", "doubts": ["Its way in between the inhibitors wasn't followed all the way from the gas, and may have a higher point."], "r²SCAN+rVV10": {"reaction_energy_with_the_by_product_in_the_gas_eV": -0.58}}]}}, "comparison": {"about": "These are calculated steps on ideal slabs, and no forecast of whether or where a film grows, even where the methods agree. A rule that we built on such steps called 22 of 50 published cases of selective deposition rightly (44%), where always saying “no selectivity” gets 25. What follows comes from the same states as the rates above. The precursor's uptake is how often an empty site gains it for at least a second. Where the bound molecule stays that long, every collision is assumed to count, less any that a calculated saddle before that state turns back. Otherwise it's the collisions times the chance of its likeliest reaction that leaves its central atom there. It has a range where a product can fall back or carry that atom off, or where the whole molecule, if it ignored its neighbours, would fill most sites but leaves within a second, as the further step that uses that state up takes a second or no time. Where r²SCAN+rVV10 has a by-product leave within that second, its calculated exit is the further step, and gives no range. By our own criterion the inhibitor stays where a lone molecule takes the layer's form within 100 s at 100 Pa, and then can't return to the gas within a second. A form that loses an H to a metal, or an acidic one to a bare metallic nitride's N or a metal's adsorbed O (whose hop to the metal is assumed), stays instead unless it's over 0.2 eV uphill in free energy, with that H adsorbed or gone as H₂ at 0.1 Pa, and always where we lack the H's energy. The layer is then taken to be complete, unless heat removes one of its molecules, or takes one over the top of a scission on a metal (other than a β hydrogen's), within a second, which may only thin it, and the precursor then has no rate. Nor has it where a form that wouldn't last crosses such a top, or loses one of two fragments other than H, sooner than it returns to the gas. Otherwise, where no form stays the surface is taken to be clean, though a few molecules may still break there, and where only another form does, whose layer wasn't calculated, the precursor has no rate. A layer is full by our own cut-off on what a further molecule gains, and a missing molecule's site is as it was before the inhibitor came. Further bonds, cross-links and reactions of a molecule's leftover ligands are left out, and only a few sorts of loss were searched. A form that has given off a by-product is assumed not to return, though on a hydroxylated oxide it might, by taking a neighbouring OH's proton.", "the_inhibitor's_fate": {"Ru(0001)": {"note": "These leave out a possible way of decomposing, which wasn't searched.", "r²SCAN+rVV10": ["thins or decomposes", "thins or decomposes", "thins or decomposes"], "rev-vdW-DF2": ["thins or decomposes", "thins or decomposes", "thins or decomposes"], "optB88-vdW": ["thins or decomposes", "thins or decomposes", "thins or decomposes"]}, "Al₂O₃": {"r²SCAN+rVV10": ["thins or decomposes", "thins or decomposes", "thins or decomposes"], "rev-vdW-DF2": ["thins or decomposes", "thins or decomposes", "thins or decomposes"], "optB88-vdW": ["stays", "thins or decomposes", "thins or decomposes"], "HSE06-D3(BJ)": ["thins or decomposes", "thins or decomposes", "thins or decomposes"], "ωB97M-V": ["thins or decomposes", "thins or decomposes", "thins or decomposes"]}}, "log10_of_the_precursor's_uptake_on_Ru(0001)_over_that_on_Al₂O₃": {"without the inhibitor": {"r²SCAN+rVV10": [0.0, 0.0, 0.0], "rev-vdW-DF2": [0.0, 0.0, 0.0], "optB88-vdW": [0.0, 0.0, 0.0], "spread": [0.0, 0.0, 0.0]}}, "at_250_C": {"the inhibitor": "By r²SCAN+rVV10, on Ru(0001) the inhibitor thins or decomposes, and on Al₂O₃ it thins or decomposes. On Ru(0001) heat breaks up a better-held molecule of the layer in very roughly 10^-11 s (C₅H₁₄NSi* → CH₂* + C₄H₁₂NSi*, -0.7 eV), though its fragments may rejoin. What that leaves can differ from the calculated gap. On Ru(0001) H₂O removes a better-held molecule of the layer in about 10^1 s (C₅H₁₄NSi* + H₂O → SiMe₃(NMe₂) + OH*, +0.9 eV), which may only thin it, as it's crowded. What that leaves can differ from the calculated gap. On Al₂O₃ heat removes a better-held molecule of the layer in about 10^-4 s (C₃H₉OSi* + H* → C₃H₁₀OSi, +1.6 eV). What that leaves can differ from the calculated gap. On Al₂O₃ H₂O removes a better-held molecule of the layer in very roughly 10^2 s (C₃H₉OSi* + H₂O → C₃H₁₀OSi + OH*, +0.6 eV). What that leaves can differ from the calculated gap.", "without the inhibitor": "By r²SCAN+rVV10, on Ru(0001) the precursor binds by 2.6 eV and stays, and is assumed to be taken up at every collision, which is an upper limit, as any barrier on its way in is left out. On Al₂O₃ the precursor binds by 2.7 eV and stays, and is assumed to be taken up at every collision, which is an upper limit, as any barrier on its way in is left out. Its calculated uptake is within tenfold on the two by all 3 methods. It's over 1 s⁻¹ on both by all 3 methods."}}, "run_times": {"about": "Measured hours of all the calculations that this pair draws on, most of which other records share. A card is a GPU.", "programs": ["dft", "dft", "PET-MAD-S 1.6.0", "simple-dftd3 1.7"], "r²SCAN+rVV10": {"core_hours": 1746.35}, "rev-vdW-DF2": {"core_hours": 158.95}, "optB88-vdW": {"core_hours": 173.47}, "HSE06-D3(BJ)": {"core_hours": 35.75, "card_hours": 0.12}, "ωB97M-V": {"core_hours": 134.52, "card_hours": 0.18}, "searches, and other runs": {"core_hours": 830.51, "card_hours": 0.31}}}